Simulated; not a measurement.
{"material": "amorphous Nb₄₃Ti₄₀La₁₇ oxide", "family": "optical oxide films and glasses", "design": {"base": "Nb", "second": "La", "second_percent": 17, "third": "Ti", "third_percent": 40, "fourth": null, "fourth_percent": 0}, "nominal_atomic_percent": {"La": 5.43, "Nb": 13.74, "O": 68.05, "Ti": 12.78}, "method": "One cell of this glass, which learned potentials quenched from the melt and DFT then relaxed. One cell's values scatter about the glass's. Springs kept the hot anions from pairing. So fast a quench leaves more disorder than a real glass has, and the composition may really crystallise or unmix. VASP then calculated the cells in r²SCAN+rVV10 at one k-point, without spin. A cell counts as relaxed if no force is over 0.15 eV/Å. A learned potential proposes how the ions follow a strain or a field, and directions in which it slides are pinned. That can leave one cell's modulus a fifth too high. The moduli are Voigt's averages, an upper bound. Neighbours are counted within 1.32 times the cation's usual distance to its three nearest anions, and their means are over the cations. The mean bond length averages each kind of bond's median. The formation energy is from the elements' crystals and molecules, whose runs had their own cutoff and k-meshes, with no correction. The electrons' responses are plain r²SCAN's. The spectrum is of independent electrons on a finer mesh, with the empty bands raised by HSE06's shift. Tauc's line is fitted where α is 30,000 to 200,000 per cm, and no gap is given where it ends well below the cells' lowest transitions. The index is at 633 nm, from ε∞ in a finite field, with that spectrum's dispersion.", "check_against_measurements": {"summary": "Against measurements on dense films and bulk glasses of oxides and oxynitrides, this method's mean error, and its root-mean-square error in a change, were: density 1% low and 5% (45 cases); Young's modulus 18% low and 21% (29 cases); index 1% high and 3% (34 cases); dielectric constant κ 3% low and 37% (76 cases); Tauc gap 13% low and 23% (31 cases, and 1 with no value). Over amorphous materials of all sorts, they were 1% high and 2% for 50 bond lengths, and 1% high and 13% for 53 coordination numbers. No formation energy or thermal conductivity was compared.", "properties": {"density": {"bar": "met", "least_change_taken_as_resolved": "12%"}, "Young's modulus": {"bar": "missed, with an error in a change of 21% (23% among films), against a bar of 11% and 64% for predicting no change", "least_change_taken_as_resolved": "26%"}, "refractive index": {"bar": "missed, with an error in a change of 4.1% among films, against a bar of 3.5% and 19% for predicting no change", "least_change_taken_as_resolved": "7%"}, "dielectric constant κ": {"bar": "missed, with an error in a change of 37% (45% among films), against a bar of 15% and 90% for predicting no change", "least_change_taken_as_resolved": "57%"}, "Tauc gap": {"bar": "missed, with an error in a change of 23%, against a bar of 9% and 39% for predicting no change", "least_change_taken_as_resolved": "26%"}, "mean bond length": {"bar": "missed, with an error in a change of 2.7% among films, against a bar of 2% and 22% for predicting no change", "least_change_taken_as_resolved": "4%"}, "mean coordination number": {"bar": "missed, with an error in a change of 13% (15% among films), against a bar of 10% and 69% for predicting no change", "least_change_taken_as_resolved": "17%"}}}, "atoms_in_the_cell": {"La": 5, "Nb": 13, "O": 66, "Ti": 13}, "density_g_per_cm3": 4.736, "youngs_modulus_gpa": 104.438, "mean_coordination": 5.903, "mean_bond_length_angstrom": 2.068, "formation_energy_ev_per_atom": -3.215, "static_dielectric_constant": 30.361, "refractive_index": 2.274, "tauc_gap_ev": 4.285, "bulk_modulus_gpa": 95.014, "shear_modulus_gpa": 39.656, "electronic_dielectric_constant": 4.908, "hse06_gap_between_levels_at_gamma_ev": 4.382, "failures": [], "structure_from_the_learned_potential": {"cubic_cell_side_angstrom": 10.758, "positions_angstrom": {"La": [[8.746, 0.01, 7.917], [1.502, 10.151, 2.592], [1.529, 0.706, 9.491], [0.963, 1.681, 5.537], [5.326, 4.618, 9.848]], "Nb": [[5.341, 0.658, 8.742], [0.682, 3.394, 1.219], [6.294, 4.151, 5.274], [9.431, 4.018, 7.326], [5.637, 3.612, 2.281], [7.791, 10.366, 1.051], [10.656, 8.26, 0.048], [10.098, 6.274, 3.044], [6.142, 8.187, 7.989], [1.841, 5.476, 8.98], [3.187, 8.154, 10.148], [8.249, 2.65, 10.112], [2.534, 4.517, 3.955]], "O": [[2.197, 8.926, 6.063], [5.499, 10.012, 4.654], [3.768, 8.159, 1.174], [1.541, 9.303, 0.307], [2.632, 8.354, 3.605], [9.816, 3.208, 0.234], [1.618, 3.165, 3.049], [7.886, 0.19, 2.798], [2.282, 9.305, 8.662], [9.506, 9.278, 6.138], [7.867, 8.641, 4.041], [2.781, 0.362, 4.708], [5.736, 1.583, 2.606], [5.81, 2.139, 5.27], [6.974, 8.692, 1.081], [0.342, 4.735, 8.253], [9.121, 6.17, 4.771], [5.595, 6.383, 8.054], [1.372, 7.17, 9.73], [8.954, 6.062, 7.492], [8.78, 0.731, 10.524], [1.089, 1.597, 0.911], [3.649, 6.369, 9.978], [6.152, 0.262, 0.118], [2.549, 3.548, 5.607], [7.082, 1.61, 8.863], [2.071, 2.023, 7.64], [9.529, 2.38, 8.293], [5.581, 7.457, 3.101], [3.849, 0.735, 9.986], [0.99, 5.706, 4.297], [2.768, 6.213, 7.427], [1.551, 4.448, 0.024], [4.942, 2.42, 8.182], [4.793, 8.818, 9.289], [6.478, 10.155, 7.78], [4.498, 3.983, 3.758], [2.911, 5.637, 2.371], [5.548, 5.352, 1.546], [0.301, 7.239, 1.698], [3.362, 6.338, 4.825], [9.546, 9.396, 1.048], [8.349, 6.496, 2.222], [8.029, 0.561, 5.35], [4.85, 8.185, 6.276], [7.35, 7.897, 6.378], [7.974, 4.366, 9.127], [7.661, 3.882, 6.453], [10.271, 3.516, 5.847], [10.327, 4.573, 2.393], [6.982, 3.163, 0.589], [0.039, 8.081, 4.097], [4.743, 4.407, 6.522], [0.352, 7.367, 6.647], [4.137, 0.159, 7.202], [7.091, 3.848, 3.542], [10.543, 0.229, 3.988], [6.874, 6.335, 10.528], [0.447, 0.056, 7.317], [3.495, 0.178, 1.918], [4.37, 2.952, 0.915], [9.667, 6.627, 10.313], [3.198, 4.082, 8.835], [7.785, 8.116, 8.881], [10.367, 9.149, 9.07], [6.055, 6.047, 5.199]], "Ti": [[6.779, 6.92, 1.55], [3.449, 3.1, 7.328], [6.43, 0.837, 4.27], [9.225, 7.322, 6.108], [0.894, 9.053, 7.508], [3.76, 10.024, 5.703], [3.73, 7.186, 2.758], [1.472, 7.469, 5.013], [8.285, 6.308, 9.319], [6.328, 8.107, 4.762], [9.057, 10.078, 4.503], [4.625, 1.073, 1.034], [4.334, 6.26, 6.431]]}}, "structure_relaxed_by_dft": {"cubic_cell_side_angstrom": 10.788, "positions_angstrom": {"La": [[8.726, 10.713, 8.062], [1.41, 10.195, 2.592], [1.644, 0.692, 9.548], [0.923, 1.676, 5.621], [5.308, 4.62, 9.888]], "Nb": [[5.237, 0.756, 8.426], [0.648, 3.377, 1.201], [6.294, 4.207, 5.251], [9.394, 4.009, 7.375], [5.673, 3.608, 2.281], [7.944, 10.377, 1.189], [10.689, 8.279, 0.08], [10.15, 6.217, 3.044], [6.11, 8.224, 7.987], [1.818, 5.464, 9.021], [3.179, 8.131, 10.188], [8.233, 2.63, 10.161], [2.581, 4.588, 3.907]], "O": [[2.142, 9.016, 6.084], [5.505, 10.032, 4.599], [3.85, 8.184, 1.159], [1.609, 9.236, 0.329], [2.83, 8.555, 3.717], [9.815, 3.206, 0.196], [1.728, 3.256, 2.939], [7.943, 0.263, 2.93], [2.265, 9.318, 8.699], [9.557, 9.282, 6.225], [7.931, 8.684, 4.083], [2.715, 0.414, 4.589], [5.644, 1.596, 2.708], [5.846, 2.17, 5.304], [7.394, 8.592, 1.087], [0.325, 4.697, 8.282], [9.217, 6.265, 4.812], [5.582, 6.402, 8.041], [1.346, 7.162, 9.76], [8.98, 6.059, 7.564], [8.783, 0.694, 10.587], [1.01, 1.571, 0.907], [3.609, 6.326, 10.048], [6.255, 0.094, 0.599], [2.47, 3.579, 5.581], [6.918, 1.547, 9.058], [2.144, 1.997, 7.666], [9.402, 2.346, 8.316], [5.662, 7.523, 3.059], [4.063, 0.747, 9.904], [0.997, 5.727, 4.277], [2.755, 6.248, 7.461], [1.539, 4.41, 10.78], [4.97, 2.518, 7.893], [4.762, 8.759, 9.293], [6.453, 10.177, 7.728], [4.521, 4.031, 3.763], [2.968, 5.766, 2.383], [5.59, 5.339, 1.561], [0.284, 7.117, 1.672], [3.337, 6.407, 4.843], [9.878, 9.532, 1.215], [8.354, 6.347, 2.291], [8.021, 0.537, 5.489], [4.873, 8.206, 6.257], [7.361, 7.905, 6.397], [7.942, 4.362, 9.19], [7.648, 3.982, 6.474], [10.249, 3.504, 5.9], [10.333, 4.485, 2.434], [7.041, 3.136, 0.678], [0.172, 8.152, 4.01], [4.702, 4.493, 6.431], [0.367, 7.392, 6.635], [4.093, 0.122, 6.985], [7.12, 3.818, 3.556], [10.56, 0.245, 4.099], [6.821, 6.37, 10.537], [0.417, 0.078, 7.446], [3.382, 0.216, 1.723], [4.454, 2.94, 0.862], [9.613, 6.699, 10.364], [3.203, 4.099, 8.819], [7.775, 8.15, 8.867], [10.372, 9.138, 9.15], [6.105, 6.102, 5.139]], "Ti": [[6.853, 6.907, 1.562], [3.386, 3.209, 7.24], [6.449, 0.854, 4.312], [9.229, 7.33, 6.204], [0.874, 9.091, 7.53], [3.681, 10.01, 5.454], [3.811, 7.313, 2.778], [1.485, 7.514, 5.015], [8.25, 6.337, 9.361], [6.376, 8.122, 4.779], [9.056, 10.139, 4.61], [4.698, 1.049, 1.056], [4.301, 6.318, 6.458]]}}, "run_times": ["melt and quench on the learned potential PET-MAD-S 1.6 (with VASP's single points, to correct its pressure), 6 runs (97 to 104 atoms): 6,178 to 9,498 s each on 4 vCPUs (AMD EPYC).", "r²SCAN+rVV10 relaxation in VASP, 6 runs (97 to 104 atoms): 506 to 2,492 s each on 16 vCPUs (AMD EPYC, Intel Xeon).", "r²SCAN response to a field in VASP, 4 runs (97 to 103 atoms): 3,364 to 4,449 s each on 16 vCPUs (AMD EPYC, Intel Xeon).", "r²SCAN response to a field in VASP (again, by damped steps, as the Born charges had missed their sum rule) (103 atoms): 4,539 s on 16 vCPUs (AMD EPYC).", "r²SCAN+rVV10 force constants in VASP, 4 runs (97 to 103 atoms): 1,006 to 1,416 s each on 16 vCPUs (AMD EPYC).", "r²SCAN+rVV10 elastic constants in VASP, 5 runs (97 to 103 atoms): 1,824 to 2,869 s each on 16 vCPUs (AMD EPYC, Intel Xeon).", "HSE06 levels in VASP, 4 runs (97 to 103 atoms): 275 to 580 s each on 16 vCPUs (AMD EPYC, Intel Xeon).", "r²SCAN optical spectrum in VASP, 4 runs (97 to 103 atoms): 983 to 1,464 s each on 16 vCPUs (AMD EPYC).", "r²SCAN+rVV10 elastic constants in VASP, with no result: 4,559 s on 16 vCPUs (AMD EPYC)."]}